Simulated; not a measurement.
{"formula": "CrNb2O6", "space_group": "C2/m", "property": "magnetic ground state among collinear orders", "method": {"name": "r²SCAN+U (U = 1 eV on Cr)", "program": "dft", "known_error": "On oxides and halides with a U in our tests, it told rightly whether a magnet has a net moment or is an antiferromagnet in 158 of 184, missed measured ordered moments by 0.3 μB on average, and gave an order to 10 of 11 that really have none. Its competing phases and elements may have used any of our builds. Put on one zero, their energies agreed within 0.13 meV per atom in nine of ten, but about one magnetic run in fifty ended in another state."}, "notes": ["The moments are spins alone, and a site's is that within a sphere whose radius is about 0.4 of its atom's shortest bond.", "In our tests on oxides, the gap in r²SCAN with a U missed measured ones by 0.5 eV on average, and was about as often too wide as too narrow."], "caution": "Some of these results are doubtful; see the notes after them.", "values": {"magnetic_order": "antiferromagnetic", "kind_of_order_is_decided_in_this_method": true, "net_moment_μB_per_formula_unit": 0.0, "site_moments_μB": {"Cr": [3.09, -3.09], "Nb": [0.04, -0.04]}, "list_of_orders": [{"order": "the ground state's order (spins opposed in none of the Cr–Cr pairs at 3.78 Å, none at 5.27 Å and all at 6.65 Å)", "energy_meV_per_magnetic_atom": -1.1}, {"order": "spins opposed in none of the Cr–Cr pairs at 3.78 Å, half at 5.27 Å and half at 6.65 Å", "energy_meV_per_magnetic_atom": -0.9}, {"order": "spins opposed in none of the Cr–Cr pairs at 3.78 Å, all at 5.27 Å and all at 6.65 Å", "energy_meV_per_magnetic_atom": -0.9}, {"order": "spins opposed in none of the Cr–Cr pairs at 3.78 Å, half at 5.27 Å and all at 6.65 Å", "energy_meV_per_magnetic_atom": -0.9}, {"order": "parallel spins", "energy_meV_per_magnetic_atom": 0}, {"order": "spins opposed in all of the Cr–Cr pairs at 3.78 Å, half at 5.27 Å and all at 6.65 Å", "energy_meV_per_magnetic_atom": 12.3}]}, "structure": {"cell": {"a": 9.849, "b": 3.775, "c": 6.649, "beta": 114.81}, "sites": [["Cr", "2a", 0, 0, 0], ["Nb", "4i", 0.1835, 0, 0.6461], ["O", "4i", 0.0163, 0, 0.709], ["O", "4i", 0.3026, 0, 0.4301], ["O", "4i", 0.3483, 0, 0.9044]], "relaxed_in": "r²SCAN+U (U = 1 eV on Cr)", "starting_structure": "a calculated one from the Alexandria database"}, "ground_state": {"method": "r²SCAN+U", "program": "dft", "energy_above_hull_meV_per_atom": 60}, "notes_on_the_results": {"notes": ["By their coarse meshes of k-points, the list's energies can be several meV off.", "Another structure of this formula, one built by analogy with a form of CrTa₂O₆, in space group P4_2/mnm, lies 56 meV per atom below the crystal.", "Spins are parallel out to 5.27 Å, and opposed in all of the Cr–Cr pairs at 6.65 Å and in all at 6.67 Å. The spins form alternating (001) layers, 6.0 Å apart.", "This is the lowest state found from nine collinear starts. The list's distances and energies, per Cr, are from rougher runs with fewer k-points, on the structure relaxed from parallel spins. With the full k-points, and relaxed only where that promised a gain, this state lies 1.0 meV per Cr below parallel spins. Relaxing this order promised next to no gain, so its structure is the one to which the parallel start relaxed. The list leaves out further states, from −0.8 up.", "The electrons with a U may settle in several states, and this is the lowest that a search found in this cell."]}}